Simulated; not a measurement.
{"formula": "Pt4Ag", "space_group": "Immm", "property": "plasma frequency and Fermi velocity", "method": {"name": "r²SCAN", "program": "The DFT code and BoltzTraP2 26.3.1", "known_error": "In our tests on 28 metals, its plasma frequencies missed the measured ones by 13% in the median and were mostly too high, most of all in the magnets Fe and FeSn, at 1.7 and 2.6 times the measured."}, "notes": ["BoltzTraP2 interpolated the bands from 2886 irreducible k-points. The sums over the Fermi surface are at 300 K, without spin–orbit coupling. The plasma frequency is Drude's, unscreened. All electrons are taken to have one mean free path λ, which isn't calculated. Correlations that make electrons heavier are left out.", "These are the figures of the magnetic order that is given, and can change much with that order."], "caution": "The crystal's structure or ground state is in some doubt; see the notes after the results.", "values": {"plasma_frequency_eV": 5.21, "rms_fermi_velocity_1e5_m_per_s": 3.67, "resistivity_times_mean_free_path_1e-16_ohm_m2": 8.53, "lowest_plasma_frequency_eV": 3.61, "highest_plasma_frequency_eV": 6.43, "resistivity_times_mean_free_path_along_best_axis_1e-16_ohm_m2": 5.96, "resistivity_times_mean_free_path_along_worst_axis_1e-16_ohm_m2": 16.8, "spin_polarisation_of_current_percent": 11}, "structure": {"cell": {"a": 2.778, "b": 4.009, "c": 14.003}, "sites": [["Pt", "4i", 0, 0, 0.2016], ["Pt", "4i", 0, 0, 0.3987], ["Ag", "2a", 0, 0, 0]], "relaxed_in": "r²SCAN", "starting_structure": "a calculated one from the Alexandria database"}, "ground_state": {"method": "r²SCAN", "program": "dft", "energy_above_hull_meV_per_atom": 52, "magnetic_order": "ferromagnetic", "kind_of_order_is_decided_in_this_method": false}, "notes_on_the_results": {"notes": ["The plasma frequency is 6.43 eV along a, 5.20 along b and 3.61 along c, with a root mean square of 5.21.", "The resistivity times λ is 5.96 × 10⁻¹⁶ Ω m² along a, 8.06 along b and 16.8 along c, with a harmonic mean of 8.53.", "The mean plasma frequency is 3.87 eV for the majority spin and 3.48 eV for the minority spin, which add in squares. In these sums the two spins have 0.51 and 0.68 states per eV and atom, with root-mean-square velocities of 4.17 and 3.25 × 10⁵ m/s. With one relaxation time, the current's spin polarisation is 11%, in favour of the majority spin.", "The remaining notes are on the crystal's structure and ground state.", "Another structure of this formula, one from the Materials Project in space group R-3m, lies 28 meV per atom below the crystal.", "The magnetic order is undecided, since the lowest states are too close to rank with confidence. DFT often gives a metal weak moments that the real one lacks, so this one's may not be real.", "The ground state leaves out spin–orbit coupling, which is strong on Pt, and can change or remove the moments, and with them the order and any gap."]}, "run_times": {"this_property": ["r²SCAN single point with band energies, 12 runs (5 atoms, 1,080 k-points, spin-polarised): from 10 s (bands at 577 k-points) to 50 s (bands at 320 k-points) on 16 vCPUs, summing to 4.5 min.", "BoltzTraP2, band interpolation and Boltzmann transport, 4 runs (5 atoms): from 28 s (19 bands, 420 irreducible k-points) to 1.9 min (20 bands, 2,886 irreducible k-points) on 4 vCPUs (AMD EPYC), summing to 3.6 min.", "Together these used 86 vCPU-minutes."]}}